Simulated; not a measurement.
{"formula": "Eu2BN2Br", "space_group": "R-3m", "property": "lattice thermal conductivity", "of": {"temperature_K": 600}, "method": {"name": "the phonons' Boltzmann equation with three-phonon, four-phonon and isotope scattering but none by spins, and wave-like tunnelling between branches, on forces from r²SCAN", "program": "The DFT code, phono3py 4.13 and FourPhonon 1.3, with our own scripts for the force constants", "known_error": "In our test of r²SCAN near 300 K on 7 crystals with such strongly damped phonons, it was typically a factor of 1.4 from the measured value, and mostly too low. None of those was a metal or a magnet, or held hydrogen."}, "notes": ["The crystal is taken as perfectly ordered, and any mixing of its elements on one kind of site, as in a solid solution, would usually lower the conductivity, and greatly if their masses differ widely.", "The conductivity is a mean over directions, for the perfect lattice as it is at 0 K, whether or not that survives to this temperature.", "The force constants were fitted to the forces in 124 randomly displaced supercells, without the long-range forces of Born charges, for which the crystal's gap in r²SCAN is too narrow.", "The forces are those of the ferromagnetic state that was calculated, at 0 K. Heat that the spins carry is left out, and so is their scattering of phonons. That scattering would lower the lattice's part, above all where the spins are disordered. In our test at 300 K, MnF₂, MnO and MnTe, and NiO and Fe₂O₃ with a U, came out at 0.7 to 1.4 times their measured conductivities, but Cr₂O₃ at 3.4 times.", "The strongest bonds set the cubic forces' share, which says little of a loosely held atom.", "The carriers' medians are weighted by the heat that each mode carries, and that of the free path needn't be the product of the other two. These medians follow whichever modes still carry the heat, so more scattering can raise them.", "Branches are counted from the lowest at each wavevector.", "The phonons' mesh has 2,025 wavevectors, and a listed mode's share of the heat is that of all its equivalent wavevectors together. The modes nearest Γ also stand for the longer waves that the mesh misses, so their shares, and those of the lowest frequencies, depend on the mesh. The four-phonon rates are sampled at random, so the lifetime and share of a mode that is scattered mostly that way can be far off.", "Tunnelling between branches is in the conductivity, and is left out of the shares of the heat and of the medians.", "The heat capacity and the diffusivity too are the vibrations' alone.", "Wavevectors q are in the reciprocal axes of the conventional cell.", "The remaining notes are on the crystal's structure and ground state.", "r²SCAN can make the volume of a compound of divalent Eu 5% too small.", "r²SCAN puts europium's filled 4f states too high, so the real gap may be much wider than r²SCAN's.", "r²SCAN can choose the wrong magnetic order, or give one to a crystal that really has none."], "caution": "Some of these results are doubtful; see the notes after them.", "structure": {"cell": {"a": 4.025, "c": 26.604}, "sites": [["Eu", "6c", 0, 0, 0.2513], ["B", "3a", 0, 0, 0], ["N", "6c", 0, 0, 0.0505], ["Br", "3b", 0, 0, 0.5]], "relaxed_in": "r²SCAN", "starting_structure": "a calculated one from the Materials Project"}, "values": {"conductivity_W_per_m_K": 2.0, "conductivity_by_axis_W_per_m_K": {"a": 2.3, "b": 2.3, "c": 1.3}, "isotopically_pure_conductivity_W_per_m_K": 2.0, "conductivity_in_100_nm_grains_W_per_m_K": 1.7, "conductivity_by_axis_within_one_100_nm_grain_W_per_m_K": {"a": 2.0, "b": 2.0, "c": 1.1}, "frequency_below_which_heat_is_carried_in_100_nm_grains_cm-1": {"50%": 59, "90%": 94}, "percent_of_heat_by_the_lowest_three_branches_in_100_nm_grains": 64, "lattice_thermal_diffusivity_mm2_per_s": 1.1, "isochoric_heat_capacity_MJ_per_m3_K": 1.82, "heat_carriers": {"median_free_path_nm": 8.7, "median_speed_km_per_s": 1.8, "median_lifetime_ps": 4.5, "percent_of_heat_capacity_that_carries_half_the_heat": 4.4}, "frequency_below_which_heat_is_carried_cm-1": {"50%": 55, "90%": 91}, "percent_of_heat_by_frequency_cm-1": {"0 to 20": 11, "20 to 40": 20, "40 to 60": 25, "60 to 80": 26, "80 to 100": 13, "100 to 120": 2, "over 120": 3}, "percent_of_heat_by_branch": {"1": 19, "2": 23, "3": 26, "4": 15, "5": 7, "6": 3, "7 to 18": 8}, "modes_that_carry_the_most_heat": [{"branch": 3, "at": "q = (0, 1/15, 1/3)", "equivalent_wavevectors": 6, "frequency_cm-1": 27, "speed_km_per_s": 3.5, "lifetime_ps": 22, "percent_of_heat": 2.5}, {"branch": 1, "at": "q = (1/15, 0, 1/3)", "equivalent_wavevectors": 6, "frequency_cm-1": 13, "speed_km_per_s": 1.8, "lifetime_ps": 74, "percent_of_heat": 2.1}, {"branch": 3, "at": "q = (1/15, 0, 0)", "equivalent_wavevectors": 6, "frequency_cm-1": 25, "speed_km_per_s": 3.9, "lifetime_ps": 12, "percent_of_heat": 2.0}, {"branch": 2, "at": "q = (1/15, 0, 1/3)", "equivalent_wavevectors": 6, "frequency_cm-1": 14, "speed_km_per_s": 2.0, "lifetime_ps": 51, "percent_of_heat": 1.9}, {"branch": 2, "at": "q = (1/15, 0, 0)", "equivalent_wavevectors": 6, "frequency_cm-1": 13, "speed_km_per_s": 2.0, "lifetime_ps": 30, "percent_of_heat": 1.4}, {"branch": 3, "at": "q = (0, 0, 1/3)", "equivalent_wavevectors": 2, "frequency_cm-1": 15, "speed_km_per_s": 3.6, "lifetime_ps": 40, "percent_of_heat": 1.2}, {"branch": 3, "at": "q = (1/15, 1/15, 1/3)", "equivalent_wavevectors": 12, "frequency_cm-1": 44, "speed_km_per_s": 3.5, "lifetime_ps": 6.6, "percent_of_heat": 1.2}, {"branch": 3, "at": "q = (1/15, 0, 1/3)", "equivalent_wavevectors": 6, "frequency_cm-1": 29, "speed_km_per_s": 3.8, "lifetime_ps": 8.0, "percent_of_heat": 1.0}], "heat_capacity_weighted_anharmonic_linewidth_percent_of_frequency": 4.9, "that_linewidth_without_four_phonon_scattering_percent": 2.6, "cubic_forces_at_classical_thermal_displacements_percent_of_harmonic": 27, "four_phonon_percent_of_heat_carrying_phonons_scattering": 36, "tunnelling_percent_of_conductivity": 8}, "ground_state": {"method": "r²SCAN", "program": "dft", "energy_above_hull_meV_per_atom": 0, "magnetic_order": "ferromagnetic", "kind_of_order_is_decided_in_this_method": false}, "notes_on_the_results": {"notes": ["The conductivity would be 4% lower in the relaxation-time approximation.", "Our own correction for the longest sound waves, which phono3py's mesh samples poorly, gives 6% of the conductivity.", "The grains' walls are taken to scatter every phonon. The conductivity in grains includes 0.15 W/(m K) of tunnelling, which was calculated again with the walls' scattering added to the modes' widths. The values by axis within one grain include tunnelling.", "Tunnelling isn't calculated again for the mean value with one isotope of each element, but is held at 0.15 W/(m K).", "No value is given without four-phonon scattering, since it came out over three times as high or unphysical, as can happen where a mode has almost no three-phonon decay on the mesh.", "By the fitted force constants, the lowest optical mode at Γ is 44 cm⁻¹, moving the atoms mostly perpendicular to c, with 92% of its kinetic energy on Eu; and the lowest mode of the waves that double the cell, at q = (0, 0, 3/2), is 24 cm⁻¹, moving the atoms mostly perpendicular to c, with 70% of its kinetic energy on Eu and 23% on Br. Under 40 cm⁻¹ the fit can be off by tens of cm⁻¹, and can hide a weak instability. A mode can be low because its atoms are heavy, so these shares needn't show which atom is held most loosely.", "At 600 K its phonons are strongly damped. Heat then also shifts their frequencies, which is left out, and can change the value by a third or more.", "A separate calculation of its harmonic spectrum, by frozen waves, found no imaginary mode at its own wavevectors.", "The remaining notes are on the crystal's structure and ground state.", "The magnetic order is undecided, since the lowest states are too close to rank with confidence.", "The gap depends on the order: in r²SCAN and on the same k-points, another state, with opposed spins and no net moment, has a gap that is 0.10 eV wider."]}, "run_times": {"this_property": ["Drawing of randomly displaced supercells: 1 s on 4 vCPUs (AMD EPYC).", "r²SCAN single point, 128 runs (spin-polarised): from 13 s (18 atoms, 54 k-points) to 82 s (30 atoms, 72 k-points) on 16 vCPUs (AMD EPYC), summing to 75 min.", "phono3py and FourPhonon, phonon Boltzmann transport with three-phonon scattering and randomly sampled four-phonon processes, after a fit of force constants to given forces (6 atoms, 2,025 three-phonon q-points): 3.2 min on 16 vCPUs (AMD EPYC).", "Together these used 21 vCPU-hours."]}}